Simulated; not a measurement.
{"formula": "CaSnF6", "space_group": "R-3", "property": "point defect", "of": {"defect": "Sn vacancy"}, "method": {"name": "r²SCAN supercell at one k-point, searched from several starting structures in PBEsol, corrected for its size, and set against HSE06's band edges", "program": "VASP 6.6.1, with our DFT code for the band edges and the permittivity, and pydefect 0.10.1 for the correction"}, "notes": ["Charges from +2 to −4 were calculated, in a supercell of 48 atoms whose images lie 10.0 Å apart. There, at one mean-value k-point, away from Γ, VASP relaxed eight defect structures with PBEsol, and then, with r²SCAN, the best at each charge that the defect held. A relaxation stops, often at its first step in the second functional, once it is predicted to gain under 4 meV more in the first or 8 meV in the second, and that gain is counted. One that runs out of steps may have up to 50 meV left. The size correction (after Kumagai and Oba) uses a static permittivity of 4.6 to 4.9 by axis.", "The remaining notes are on the crystal's structure and ground state.", "The gap of a halide in r²SCAN is typically 25 to 35% too narrow, by our tests."], "caution": "Some of these results are doubtful; see the notes after them.", "values": {"stable_charges": null, "transition_levels": null, "formation_energy_with_fermi_level_at_valence_band_top_eV": null, "formation_energy_with_fermi_level_in_mid_gap_eV": null}, "structure": {"cell": {"a": 5.678, "c": 14.707}, "sites": [["Ca", "3a", 0, 0, 0], ["Sn", "3b", 0, 0, 0.5], ["F", "18f", 0.0237, 0.4214, 0.2442]], "relaxed_in": "r²SCAN", "starting_structure": "a calculated one from the Materials Project"}, "ground_state": {"method": "r²SCAN", "program": "our DFT code", "energy_above_hull_meV_per_atom": 0, "magnetic_order": "none"}, "notes_on_the_results": {"notes": ["The band edges are HSE06's, by our DFT code, 8.1 eV apart. Aligned by the mean electrostatic potential, HSE06's valence-band top lies 1.12 eV below r²SCAN's, and its conduction-band bottom 0.32 eV above r²SCAN's, whose gap is 6.71 eV with the supercell's settings. These values leave out spin–orbit coupling, which hardly changes the ground state's gap. Unless it is said below, a deep level stays put while those edges move, so its depth changes by that edge's shift.", "The defect's levels aren't settled, since at a charge of −2 and −4 the whole cell rearranged. Started from the same rearrangement, the perfect supercell gains nothing that matters in PBEsol, so the rearrangement is the defect's own, and reaches too far for this cell.", "These further numbers aren't settled. States at a charge of −2 and −4 aren't counted, since the whole cell rearranged. If they are counted, then by r²SCAN's own states, at −2 and −4, (−2/−4) lies 3.82 eV above the valence-band top. The formation energy in mid-gap is then 4.89 eV, under the conditions of growth that favour the defect most."], "on_the_method": {"known_error": "This sort of defect wasn't checked systematically, but donors' levels deeper than 0.1 eV were 0.4 eV from measured ones on average, and anion vacancies' 0.6 eV; formation energies were 0.5 eV off for Schottky and Frenkel pairs, nearly all in halides, and a like calculation of neutral oxygen vacancies was 0.8 eV off."}}, "run_times": {"this_property": ["Our DFT code, r²SCAN single point (8 atoms, 4×4×4 k-mesh): 5 s on 4 vCPUs (AMD EPYC).", "Our DFT code, HSE06 single point (8 atoms, 50 k-points): 15 s on 16 vCPUs (AMD EPYC).", "Our DFT code, r²SCAN single point with band energies (8 atoms, 5×5×5 k-mesh, bands at 4 k-points): 6 s on 4 vCPUs (AMD EPYC).", "Our DFT code, r²SCAN DFPT Γ-point phonons, permittivity and Born charges with their ground state (8 atoms, 4×4×4 k-mesh, further k-points of its own for the field's response): 10 s on 16 vCPUs (AMD EPYC).", "pydefect, finite-size charge corrections, 7 runs: 2 to 3 s each on 4 vCPUs (AMD EPYC), summing to 16 s.", "Its runs, timed or not, include those on the perfect crystal, and any on an element, but not those behind its hull of competing phases."]}}